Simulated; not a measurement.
{"formula": "NaGd(SO4)2·H2O", "space_group": "P3_221", "property": "relaxed structure and formation energy", "method": {"name": "r²SCAN", "program": "dft", "known_error": "On oxides and halides in our tests, it missed measured formation enthalpies by 0.07 eV per atom and volumes by 1% on average. Its competing phases and elements may have used any of our builds. Put on one zero, their energies agreed within 0.13 meV per atom in nine of ten, but about one magnetic run in fifty ended in another state."}, "notes": ["The hull is built from a list of measured and predicted phases of these elements, in the same method. Most of those were relaxed by a learned potential and then loosely by DFT, which in a few left the potential's cell as it was.", "A label such as O1 counts that element's sites, in the structure's order.", "Our list of phases has no other structure of this formula, so none was compared.", "The gap in r²SCAN is typically 20 to 30% too narrow, by our tests.", "r²SCAN can choose the wrong magnetic order, or give one to a crystal that really has none."], "caution": "Some of these results are doubtful; see the notes after them.", "structure": {"cell": {"a": 6.894, "c": 12.746}, "sites": [["Na", "3a", 0.4731, 0, "2/3"], ["Gd", "3b", 0.4364, 0, "1/6"], ["H", "6c", 0.0464, 0.9511, 0.459], ["S", "6c", 0.0135, 0.4563, 0.5915], ["O", "3b", 0.0852, 0, "1/6"], ["O", "6c", 0.1253, 0.6203, 0.1506], ["O", "6c", 0.1274, 0.3865, 0.0073], ["O", "6c", 0.1332, 0.6467, 0.6646], ["O", "6c", 0.1703, 0.4125, 0.5309]], "relaxed_in": "r²SCAN", "before_relaxation": {"source": "a measured one from the Crystallography Open Database", "space_group": "P3_221", "cell": {"a": 6.882, "c": 12.77}, "sites": [["Na", "3a", 0.4688, 0, "2/3"], ["Gd", "3b", 0.4354, 0, "1/6"], ["H", "6c", 0.03, 0.91, 0.459], ["S", "6c", 0.0125, 0.4546, 0.5911], ["O", "3b", 0.078, 0, "1/6"], ["O", "6c", 0.1278, 0.6237, 0.1498], ["O", "6c", 0.1305, 0.3883, 0.0081], ["O", "6c", 0.1336, 0.6477, 0.6645], ["O", "6c", 0.1696, 0.4128, 0.5298]]}}, "values": {"formation_energy_eV_per_atom": -1.996, "energy_above_hull_meV_per_atom": 0, "cohesive_energy_eV_per_atom": 4.75, "band_gap_eV": 4.71, "gap_is_direct": false, "least_direct_gap_eV": 4.73, "density_g_per_cm3": 3.71, "volume_Å3_per_atom": 11.66, "magnetic_order": "ferromagnetic", "kind_of_order_is_decided_in_this_method": false, "net_moment_μB_per_formula_unit": 7.0, "dimensions_of_bonding": 3, "is_polar": false, "nearest_neighbours_Å": {"H–O": 0.97, "S–O": 1.47, "Na–O": 2.39, "Gd–O": 2.4}, "neighbours": {"Na": "8 O (6 at 2.39 to 2.51 and 2 at 2.90 Å)", "Gd": "9 O at 2.40 to 2.50 Å", "H": "1 O at 0.97 Å, facing 1 O at 2.20 Å (O–H···O 139°)", "S": "4 O (1 at 1.47, 2 at 1.48 and 1 at 1.49 Å)", "O1": "2 H at 0.97 Å (106° apart) and 1 Gd at 2.42 Å", "O2, O3 and O4": "1 S at 1.47 to 1.49 Å, 1 Gd at 2.42 to 2.50 Å and 1 Na at 2.39 to 2.51 Å", "O5": "1 S at 1.48 Å, 1 Gd at 2.40 Å and 1 Na at 2.90 Å"}, "shortest_distances_of_other_pairs_Å": {"Na–Gd": 3.98}, "lowest_mixture_of_other_formulas": [{"formula": "NaGd(SO4)2", "space_group": "P-1", "share_of_atoms": 0.8, "formation_energy_eV_per_atom": -2.224, "structure_is_by_analogy": true}, {"formula": "H2O", "space_group": "Cmc2_1", "share_of_atoms": 0.2, "formation_energy_eV_per_atom": -1.045, "structure_is_from": "the Materials Project"}], "energy_above_that_mixture_meV_per_atom": -8}, "measured": ["Measured at an unlisted temperature: a = 6.882 Å and c = 12.770 Å (Perles et al., Chemistry of Materials, 2005; COD 4000500). The relaxed volume is 0.2% larger. In the measured cell, the relaxed fractional coordinates put every atom but H within 0.05 Å of its measured place, and every H within 0.25 Å. A measured place of H is often rough, above all where it was found with X-rays, which hardly see H and put it too near the atom that it is bonded to.", "Measured: volume 11.64 Å³/atom (296 K, diffraction)."], "notes_on_the_results": {"notes": ["DFT reaches this structure both by itself and after a learned potential has taken the relaxation's first steps. No distortion of lower symmetry was looked for, except any that an order of spins or orbitals brings, so the crystal may be unstable against one.", "The lowest orders that were compared lie within 1 meV per magnetic atom of each other, so in this method the crystal would order only below about 10 K, if at all, unless other pairs of spins couple more strongly.", "Through its 8 O, Na shares edges with 4 Gd and 2 S, and corners with 4 S. Through its 9 O, Gd shares edges with 4 Na and 2 S, and corners with 4 S. Through its 4 O, S shares edges with 1 Na and 1 Gd, and corners with 2 Na and 2 Gd.", "The formation energy is relative to bcc Na, ferromagnetic hcp Gd, H₂ molecules, orthorhombic S₈ and O₂ molecules.", "The relaxed crystal is itself among the listed phases, one from the Materials Project, and the Materials Project or the COD lists a sample in its space group.", "The magnetic order is undecided, since the lowest states are too close to rank with confidence.", "The band gap runs from the top of the valence bands at Γ in the majority spin to the bottom of the conduction bands at Γ in the other. The least direct gap within one spin lies at Γ."]}, "run_times": {"relaxation_and_ground_state": ["The learned potential PET-OMat, first guess at the structure, which DFT may not use (45 atoms): 17 s on 4 vCPUs (Intel Xeon).", "r²SCAN single point, 13 runs (spin-polarised): from 19 s (45 atoms, 36 k-points, light settings) to 1.8 min (45 atoms, 144 k-points) on 16 vCPUs (AMD EPYC), summing to 8.9 min.", "r²SCAN relaxation, 2 runs (45 atoms, spin-polarised): 42 s (18 k-points, 8 steps) and 46 s (36 k-points, 7 steps) on 16 vCPUs (AMD EPYC).", "r²SCAN single point with band energies, 2 runs (45 atoms, 144 k-points, spin-polarised): 89 s (bands at 23 k-points) and 1.9 min (bands at 24 k-points) on 16 vCPUs (AMD EPYC).", "Together these used 3.7 vCPU-hours."]}}